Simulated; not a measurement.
{"formula": "AlCrCl6", "space_group": "C2", "property": "relaxed structure and formation energy", "method": {"name": "r²SCAN+U+rVV10 (U = 1 eV on Cr)", "program": "dft", "known_error": "On oxides and halides with a U in our tests, it missed measured formation enthalpies by 0.03 eV per atom and volumes by 2% on average. Its competing phases and elements may have used any of our builds. Put on one zero, their energies agreed within 0.13 meV per atom in nine of ten, but about one magnetic run in fifty ended in another state."}, "notes": ["The hull is built from a list of measured and predicted phases of these elements, in the same method. Most of those were relaxed by a learned potential and then loosely by DFT, which in a few left the potential's cell as it was.", "The energies of the metals with a U, and of O₂, F₂ and Cl₂, each have a shift that is fitted to measured formation enthalpies.", "A label such as Cl1 counts that element's sites, in the structure's order.", "Through its 6 Cl, Al shares edges with 3 Cr. Through its 6 Cl, Cr shares edges with 3 Al.", "The formation energy is relative to fcc Al, Cr's fitted energy and Cl₂'s fitted energy.", "Our list of phases has no other structure of this formula, so none was compared.", "In our tests on five chlorides and bromides, the gap in r²SCAN with a U was up to 1.5 eV too narrow.", "r²SCAN+U+rVV10 can choose the wrong magnetic order, or give one to a crystal that really has none."], "caution": "Some of these results are doubtful; see the notes after them.", "values": {"formation_energy_eV_per_atom": -1.602, "energy_above_hull_meV_per_atom": 0, "band_gap_eV": 2.8, "gap_is_direct": false, "least_direct_gap_eV": 2.89, "density_g_per_cm3": 2.73, "volume_Å3_per_atom": 22.19, "magnetic_order": "ferromagnetic", "kind_of_order_is_decided_in_this_method": false, "net_moment_μB_per_formula_unit": 3.0, "dimensions_of_bonding": 2, "is_polar": true, "nearest_neighbours_Å": {"Al–Cl": 2.32, "Cr–Cl": 2.35}, "neighbours": {"Al": "6 Cl at 2.32 Å [AlCl₆ octahedron, angles 86 to 93°]", "Cr": "6 Cl at 2.35 Å [CrCl₆ octahedron, angles 85 to 93°]", "Cl1": "1 Al at 2.32 Å and 1 Cr at 2.35 Å (Al–Cl–Cr 94°)", "Cl2": "1 Al at 2.32 Å and 1 Cr at 2.35 Å (Al–Cl–Cr 95°)", "Cl3": "1 Al at 2.32 Å and 1 Cr at 2.35 Å (Al–Cl–Cr 95°)"}, "shortest_distances_of_other_pairs_Å": {"Al–Cr": 3.43}, "lowest_mixture_of_other_formulas": [{"formula": "AlCl3", "space_group": "C2/m", "share_of_atoms": 0.5, "formation_energy_eV_per_atom": -1.772, "structure_is_from": "the Materials Project"}, {"formula": "CrCl3", "space_group": "R-3", "share_of_atoms": 0.5, "formation_energy_eV_per_atom": -1.428, "structure_is_from": "the Materials Project"}], "energy_above_that_mixture_meV_per_atom": -2}, "structure": {"cell": {"a": 5.953, "b": 10.305, "c": 6.102, "beta": 108.46}, "sites": [["Al", "2a", 0, 0, 0], ["Cr", "2a", 0, 0.3331, 0], ["Cl", "4c", 0.2183, 0.1646, 0.2312], ["Cl", "4c", 0.2456, 0.99, 0.7713], ["Cl", "4c", 0.251, 0.345, 0.771]], "relaxed_in": "r²SCAN+U+rVV10 (U = 1 eV on Cr)", "before_relaxation": {"source": "a calculated one from the Open Quantum Materials Database", "space_group": "C2", "cell": {"a": 6.004, "b": 10.39, "c": 6.367, "beta": 108.25}, "sites": [["Al", "2a", 0, 0, 0], ["Cr", "2a", 0, 0.3332, 0], ["Cl", "4c", 0.2124, 0.1655, 0.2214], ["Cl", "4c", 0.2454, 0.9871, 0.78], ["Cl", "4c", 0.2485, 0.3472, 0.78]]}}, "notes_on_the_results": {"notes": ["DFT reaches this structure both by itself and after a learned potential has taken the relaxation's first steps. No distortion of lower symmetry was looked for, except any that an order of spins or orbitals brings, so the crystal may be unstable against one.", "The lowest orders that were compared lie within 1 meV per magnetic atom of each other, so in this method the crystal would order only below about 10 K, if at all, unless other pairs of spins couple more strongly.", "The strongest bonds, judged by their lengths, form layers, and the shortest contact between those is Cl–Cl at 3.64 Å.", "The relaxed crystal is itself among the listed phases, one from OQMD.", "The magnetic order is undecided, since the lowest states are too close to rank with confidence.", "The gap depends on the order: in r²SCAN+U+rVV10 and on the same k-points, another state, with opposed spins and no net moment, has a gap that is 0.16 eV wider.", "Occupations of the d shells' natural orbitals, out of 1 for each spin, with U = 1 eV on Cr: Cr, majority 0.99 × 3, 0.38 × 2 and minority 0.26 × 2, 0.08 × 2, 0.07.", "The band gap is indirect, from a point near k = (0.21, 1, −0.09) to the zone-boundary point k = (0, 1, 0.5). Both edges of the gap belong to the majority spin. The least direct gap within one spin lies at the zone-boundary point k = (0, 1, 0). Here k is in the reciprocal axes of the conventional cell."]}, "run_times": {"relaxation_and_ground_state": ["The learned potential PET-OMat, first guess at the structure, which DFT may not use (8 atoms): 9 s on 4 vCPUs (AMD EPYC).", "r²SCAN+U+rVV10 single point, 12 runs: from 4 s (8 atoms, 36 k-points, spin-polarised, light settings) to 21 s (8 atoms, 60 k-points, spin-polarised) on 4 vCPUs, summing to 2.1 min.", "r²SCAN+U+rVV10 single point (16 atoms, 20 k-points, spin-polarised, light settings): 3 s on 16 vCPUs (AMD EPYC 9R05).", "r²SCAN+U+rVV10 relaxation, 4 runs (8 atoms, spin-polarised): from 10 s (60 k-points, 2 steps) to 73 s (48 k-points, 9 steps) on 4 vCPUs, summing to 2.1 min.", "r²SCAN+U+rVV10 relaxation, 2 runs (spin-polarised, 2 steps): 11 s (8 atoms, 240 k-points) and 15 s (16 atoms, 120 k-points) on 16 vCPUs.", "r²SCAN+U+rVV10 single point with band energies, 2 runs (8 atoms, 240 k-points, spin-polarised): 53 s (bands at 115 k-points) and 1.9 min (bands at 43 k-points) on 4 vCPUs.", "Together these used 36 vCPU-minutes."]}}